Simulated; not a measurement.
{"formula": "Nb2IrSi2", "space_group": "C2/m", "property": "Bader charges", "method": {"name": "r²SCAN, with Bader's analysis of the density", "program": "our DFT code", "known_error": "In our tests on over 100 crystals, our DFT code's and VASP's mean charges of an element differed by 0.01 e in the median, and by about 0.3 e at most, in perchlorates, where our DFT code's match a calculation with all the electrons."}, "notes": ["Sites are numbered by element in the order of the structure's list, and are given only where an element's atoms differ by 0.05 e or more.", "A Bader charge is not an oxidation state: in a salt it's usually smaller, and in an alloy it also counts how the atoms share the space.", "Our own script averages the atoms' charges, and gives any maximum of the density on a bond between two like atoms of a non-metal or metalloid to those atoms.", "Electrons between the atoms, as in an electride, count as an atom's unless the density has a maximum there.", "The values leave out spin–orbit coupling."], "values": {"mean_charges_e": {"Nb": 1.1, "Ir": -2.07, "Si": -0.06}, "charges_of_unlike_sites_e": {"Nb1": 1.15, "Nb2": 1.05, "Si1": 0.5, "Si2": -0.63}, "mean_basin_volumes_Å3": {"Nb": 14.6, "Ir": 20.7, "Si": 13.3}}, "structure": {"cell": {"a": 10.043, "b": 3.79, "c": 9.169, "beta": 119}, "sites": [["Nb", "4i", 0.021, 0, 0.1834], ["Nb", "4i", 0.188, 0, 0.5992], ["Ir", "4i", 0.2865, 0, 0.1365], ["Si", "4i", 0.3664, 0, 0.9303], ["Si", "4i", 0.4733, 0, 0.614]], "relaxed_in": "r²SCAN", "starting_structure": "a calculated one from the Alexandria database"}, "ground_state": {"method": "r²SCAN", "program": "our DFT code", "energy_above_hull_meV_per_atom": 88, "magnetic_order": "none"}, "run_times": {"this_property": ["Our DFT code, r²SCAN single point with Bader charges (10 atoms, 675 k-points): 21 s on 16 vCPUs (AMD EPYC)."]}}